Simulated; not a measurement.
{"material": "amorphous SiO₂/largely crystalline HfO₂ with an oxide layer of Tm, at 3.6×10¹⁴ cations/cm²", "family": "thinner and thicker dipole layers between amorphous silica and largely crystalline hafnia", "design": {"dopant": "Tm", "codopant": null, "share": 50, "cations": 4}, "added_cations_1e14_per_cm2": {"Tm": 3.63}, "method": "Learned potentials made this structure. NEP89 quenched the two films, and PET-MAD relaxed them, and then, with every mass set to 25 u, melted the middle of the stack at 5000 K, held it at 3200 K for 4.5 ps, cooled it to 1400 K in 9 ps and then to 100 K, and relaxed it. r²SCAN in our DFT code at 500 eV (PAW, Γ point, dipole correction) then relaxed it for up to 12 steps, towards 0.12 eV/Å. Atoms tagged 0 stayed where the potentials put them, and those tagged 2 moved as one body. The undoped stacks' and crystalline oxides' values were calculated beforehand in our DFT code, with the same PAW files. A threshold shift is the vacuum step of a blank, which is the same stack with a layer of HfO₂, less this stack's. The learned potential is poor for open 4f shells, so it melted Lu in place of Tm, and only the DFT relaxation tells the two apart. There Tm is trivalent, with its 4f electrons held in the core, so their levels are left out of the gap. The blank's layer has as many cations as this one. What HSE06 adds to the blank is taken from a blank with eight. No cell was tested for whether bonds still join the silica to the hafnia.", "check_against_measurements": "At this dose the method failed its check. With La, Al and Y, mean shifts from the blank were 0.165 V off, where predicting no shift gives 0.166, though the three came out in the measured order. From the stack with no layer, which wasn't the check's zero, they were 0.05 V off. The measured values were interpolated or scaled from other doses, and the other elements and quantities are unchecked at this one. No measured shift was compared for Tm.", "limits": "There is no silicon channel, gate metal or fixed charge, and the layer was put at the interface by hand. The potentials have no explicit long-range electrostatics. PET-MAD's energies favour large dipoles more than r²SCAN's do, so it probably exaggerates differences between layers. The slab's free faces can set its gap. The melt's height is fixed by an assumed volume for each oxide, which the added thickness mostly repeats.", "note": "This is one small glass. Its step scatters from glass to glass by 0.6 to 1.2 V, depending on the layer, so only the mean of many is a prediction. A state's shares are as our DFT code divides it among the atoms, and another division would give other shares.", "caution": "Some of these results are doubtful; see the notes after them.", "zero_of_the_shifts": "The blank only adds HfO₂ to HfO₂, which should shift nothing, yet its vacuum step lies 0.21 ± 0.05 V from that of the stack with no layer, for an unknown cause. So the zero of these shifts is unsure by about that much, and those from the blank were mostly more negative than the measured ones. This layer's mean shift is negative from the blank and positive from the stack with no layer, so the calculation doesn't show which way it moves a threshold.", "threshold_shift_of_all_cells_V": {"mean": -0.012, "standard_error": 0.068, "cells": 128, "mean_from_the_stack_with_no_layer": 0.201}, "r2SCAN": {"vacuum_step_hafnia_less_silica_eV": -0.043, "slab_gap_eV": 4.108, "highest_filled_state_shares": {"Si": 0.0, "O": 0.96, "Hf": 0.04, "Tm": 0.0}, "lowest_empty_state_shares": {"Si": 0.17, "O": 0.64, "Hf": 0.09, "Tm": 0.1}, "threshold_shift_V": -0.888, "largest_force_left_eV_per_angstrom": 0.106, "dopants": {"Tm": {"effective_coordination_number": 5.16, "oxygen_bond_angstrom": 2.199, "share_of_its_oxygens_on_Si": 0.45, "share_of_its_oxygens_on_Hf": 0.6}}, "Si_O_Si_bridges": 43, "oxygens_on_one_Si": 10, "O_O_bonds": 0}, "structure_from_the_learned_potentials": {"cell_angstrom": [10.5, 10.5, 27.0], "elements": "Si O Si O O Si Si O Si O O O O Si O Si O O O O Si O Si O O Si Si Si O O O O Si O O Si O O O Si O O O Si O Si O O O O O O O Si Si O O O O O O O Si Si Si O Si O O Si O O O Hf O O O Hf Hf O Hf O O O O O O O O O O Hf O O O Hf O O O Hf O O O O O Hf O O O Hf O Hf O Hf Hf O Hf O O O O O Hf Hf O Hf Hf O O O Hf O Hf Hf O O Hf O O O Hf O Hf Hf Tm Tm O O Tm O O O Tm O", "tags": "0000110001101111111110100001111010101101010011010100110011100000000011001221112122121221222111111121221122212212212212111222111122122112212221111111111111", "positions_angstrom": [[4.75, 7.036, 8.372], [2.42, 5.132, 5.627], [0.911, 1.338, 5.892], [9.968, 1.146, 5.122], [4.125, 9.312, 11.119], [7.388, 5.68, 9.058], [4.015, 5.354, 6.004], [6.361, 6.863, 8.582], [9.177, 10.267, 5.556], [10.289, 8.121, 9.602], [3.857, 2.436, 16.125], [8.077, 5.046, 7.725], [0.378, 2.192, 11.718], [1.672, 1.25, 12.047], [6.475, 4.577, 9.761], [7.729, 9.461, 12.31], [2.324, 4.265, 10.429], [7.484, 0.55, 11.995], [1.233, 0.298, 13.281], [2.283, 8.888, 9.08], [1.271, 4.572, 9.157], [4.184, 5.686, 7.613], [3.272, 10.019, 9.907], [8.884, 2.545, 7.837], [4.571, 6.675, 5.216], [6.017, 2.934, 5.979], [1.333, 4.062, 6.22], [4.735, 9.305, 12.653], [2.218, 0.509, 10.706], [6.854, 4.642, 13.032], [4.392, 0.509, 9.034], [9.097, 10.41, 7.196], [9.897, 2.509, 10.502], [2.568, 8.235, 5.235], [1.678, 4.823, 13.14], [8.727, 3.839, 6.864], [8.298, 8.683, 11.028], [6.947, 1.232, 9.519], [7.56, 3.459, 5.775], [9.327, 7.449, 10.772], [10.188, 4.301, 6.227], [8.866, 9.414, 13.465], [1.618, 2.688, 5.386], [0.97, 7.788, 8.588], [1.241, 6.163, 8.812], [7.164, 1.788, 11.028], [4.386, 8.223, 7.312], [2.732, 2.436, 12.453], [6.209, 0.022, 7.231], [9.83, 1.088, 9.671], [0.701, 8.116, 7.053], [10.209, 9.089, 5.035], [10.438, 3.81, 9.654], [2.596, 4.026, 12.134], [6.171, 10.5, 5.601], [0.667, 1.459, 7.491], [8.534, 6.258, 10.008], [3.897, 8.361, 13.702], [4.134, 6.724, 9.812], [5.818, 1.536, 5.14], [7.659, 10.104, 5.025], [1.819, 3.884, 7.742], [4.148, 8.184, 5.69], [5.887, 1.155, 8.341], [1.2, 8.951, 5.749], [4.926, 4.071, 5.587], [9.696, 1.158, 8.081], [5.078, 9.391, 5.1], [8.422, 2.809, 11.048], [5.618, 3.72, 12.645], [1.77, 10.483, 5.761], [5.759, 2.565, 7.55], [4.194, 8.313, 17.308], [4.273, 2.615, 21.55], [0.272, 9.618, 19.962], [3.48, 6.341, 16.078], [3.726, 10.285, 15.591], [0.074, 9.591, 17.827], [6.939, 7.864, 20.448], [6.455, 2.399, 16.206], [4.275, 6.113, 21.549], [3.13, 0.865, 21.972], [5.294, 2.988, 14.031], [5.572, 7.863, 21.92], [6.242, 5.816, 16.253], [0.275, 6.117, 19.962], [5.523, 9.617, 19.964], [9.386, 10.046, 16.067], [0.32, 4.364, 21.917], [8.049, 2.614, 20.159], [8.051, 6.115, 20.157], [10.309, 2.925, 17.782], [6.632, 7.712, 18.201], [6.292, 8.801, 12.664], [1.076, 7.924, 14.491], [0.507, 6.2, 17.817], [0.921, 5.594, 15.975], [6.842, 0.872, 18.357], [8.379, 4.365, 21.97], [8.018, 6.164, 17.33], [5.52, 2.616, 19.963], [3.131, 7.866, 21.971], [6.39, 10.331, 16.02], [4.804, 0.328, 13.205], [0.27, 2.614, 19.959], [9.524, 2.614, 21.546], [3.128, 4.365, 21.975], [9.521, 0.992, 18.121], [5.57, 4.364, 21.919], [9.527, 9.614, 21.55], [9.42, 4.835, 17.964], [9.524, 6.114, 21.547], [0.323, 0.866, 21.919], [5.107, 1.161, 14.961], [1.688, 4.365, 20.446], [2.801, 9.616, 20.16], [8.064, 1.016, 16.706], [5.523, 6.114, 19.962], [1.4, 9.747, 16.206], [8.948, 2.752, 16.228], [1.495, 0.584, 18.409], [8.381, 0.867, 21.974], [4.275, 9.615, 21.549], [6.938, 0.865, 20.448], [4.142, 4.439, 17.839], [3.004, 8.259, 15.451], [5.342, 2.822, 17.875], [4.224, 4.491, 12.046], [2.798, 2.616, 20.161], [2.802, 6.114, 20.16], [0.066, 9.642, 14.43], [5.571, 0.866, 21.921], [1.687, 0.864, 20.445], [5.503, 9.739, 17.798], [1.263, 2.478, 16.461], [8.05, 9.615, 20.166], [1.689, 7.865, 20.446], [4.284, 0.859, 18.034], [8.38, 7.862, 21.974], [0.322, 7.866, 21.918], [6.937, 4.365, 20.446], [6.755, 4.376, 18.321], [4.923, 6.336, 17.619], [2.58, 0.942, 16.817], [7.221, 4.233, 15.069], [2.598, 4.296, 16.301], [10.026, 6.895, 12.099], [1.437, 7.95, 18.306], [0.075, 6.073, 13.989], [8.703, 5.761, 15.436], [5.837, 2.607, 11.458], [1.464, 4.378, 18.293], [4.475, 4.708, 9.832], [9.465, 7.61, 17.606]]}, "structure_after_r2SCAN": {"cell_angstrom": [10.5, 10.5, 27.0], "elements": "Si O Si O O Si Si O Si O O O O Si O Si O O O O Si O Si O O Si Si Si O O O O Si O O Si O O O Si O O O Si O Si O O O O O O O Si Si O O O O O O O Si Si Si O Si O O Si O O O Hf O O O Hf Hf O Hf O O O O O O O O O O Hf O O O Hf O O O Hf O O O O O Hf O O O Hf O Hf O Hf Hf O Hf O O O O O Hf Hf O Hf Hf O O O Hf O Hf Hf O O Hf O O O Hf O Hf Hf Tm Tm O O Tm O O O Tm O", "tags": "0000110001101111111110100001111010101101010011010100110011100000000011001221112122121221222111111121221122212212212212111222111122122112212221111111111111", "positions_angstrom": [[4.75, 7.036, 8.372], [2.42, 5.132, 5.627], [0.911, 1.338, 5.892], [9.968, 1.146, 5.122], [4.107, 9.297, 10.975], [7.388, 5.691, 9.046], [4.015, 5.354, 6.004], [6.361, 6.863, 8.582], [9.177, 10.267, 5.556], [10.249, 8.205, 9.509], [3.768, 2.562, 15.683], [8.077, 5.046, 7.725], [0.425, 2.283, 11.65], [1.73, 1.335, 11.934], [6.471, 4.577, 9.716], [7.646, 9.481, 12.198], [2.298, 4.297, 10.388], [7.4, 0.593, 11.971], [1.289, 0.35, 13.123], [2.265, 8.909, 9.028], [1.242, 4.59, 9.14], [4.184, 5.686, 7.613], [3.254, 10.05, 9.817], [8.884, 2.545, 7.837], [4.571, 6.675, 5.216], [6.017, 2.934, 5.979], [1.333, 4.062, 6.22], [4.659, 9.35, 12.524], [2.243, 0.605, 10.577], [6.916, 4.792, 12.745], [4.387, 0.55, 8.971], [9.097, 10.41, 7.196], [9.895, 2.539, 10.467], [2.568, 8.235, 5.235], [1.759, 4.884, 13.122], [8.727, 3.839, 6.864], [8.166, 8.741, 10.861], [6.992, 1.199, 9.47], [7.56, 3.459, 5.775], [9.266, 7.555, 10.653], [10.188, 4.301, 6.227], [8.835, 9.402, 13.276], [1.618, 2.688, 5.386], [0.97, 7.788, 8.588], [1.213, 6.174, 8.801], [7.15, 1.81, 10.961], [4.386, 8.223, 7.312], [2.786, 2.512, 12.354], [6.209, 0.022, 7.231], [9.836, 1.101, 9.67], [0.701, 8.116, 7.053], [10.209, 9.089, 5.035], [10.396, 3.843, 9.602], [2.641, 4.106, 12.072], [6.171, 10.5, 5.601], [0.667, 1.459, 7.491], [8.548, 6.286, 9.952], [3.782, 8.457, 13.556], [4.104, 6.675, 9.777], [5.818, 1.536, 5.14], [7.659, 10.104, 5.025], [1.819, 3.884, 7.742], [4.148, 8.184, 5.69], [5.887, 1.155, 8.341], [1.2, 8.951, 5.749], [4.926, 4.071, 5.587], [9.696, 1.158, 8.081], [5.078, 9.391, 5.1], [8.421, 2.813, 11.026], [5.688, 3.854, 12.408], [1.77, 10.483, 5.761], [5.759, 2.565, 7.55], [4.12, 8.391, 17.163], [4.183, 2.846, 21.208], [0.182, 9.85, 19.62], [3.408, 6.488, 15.827], [3.848, 10.344, 15.562], [0.004, 9.8, 17.519], [6.849, 8.096, 20.105], [6.387, 2.581, 15.961], [4.185, 6.345, 21.207], [3.04, 1.097, 21.63], [5.44, 3.092, 13.781], [5.482, 8.095, 21.578], [6.193, 6.028, 15.917], [0.185, 6.348, 19.62], [5.433, 9.849, 19.622], [9.358, 10.266, 15.78], [0.23, 4.596, 21.575], [7.959, 2.846, 19.816], [7.961, 6.346, 19.815], [10.243, 3.162, 17.452], [6.595, 7.915, 17.875], [6.213, 8.839, 12.584], [0.999, 8.018, 14.362], [0.434, 6.401, 17.516], [0.832, 5.706, 15.716], [6.739, 1.048, 18.028], [8.289, 4.596, 21.628], [7.948, 6.438, 17.003], [5.43, 2.847, 19.621], [3.041, 8.097, 21.629], [6.402, 10.517, 15.695], [4.664, 0.401, 12.989], [0.18, 2.845, 19.617], [9.434, 2.845, 21.204], [3.038, 4.597, 21.632], [9.434, 1.243, 17.824], [5.48, 4.595, 21.577], [9.437, 9.845, 21.208], [9.321, 5.067, 17.635], [9.434, 6.345, 21.205], [0.233, 1.097, 21.577], [5.093, 1.294, 14.695], [1.598, 4.596, 20.104], [2.711, 9.847, 19.818], [8.01, 1.226, 16.417], [5.433, 6.346, 19.62], [1.375, 9.956, 15.906], [8.871, 2.976, 15.878], [1.411, 0.831, 18.072], [8.291, 1.098, 21.632], [4.185, 9.847, 21.206], [6.848, 1.096, 20.106], [4.036, 4.569, 17.482], [2.929, 8.382, 15.326], [5.252, 3.006, 17.574], [4.247, 4.578, 11.909], [2.708, 2.847, 19.819], [2.712, 6.345, 19.818], [0.034, 9.728, 14.203], [5.481, 1.098, 21.579], [1.597, 1.096, 20.103], [5.338, 9.962, 17.424], [1.179, 2.669, 16.13], [7.96, 9.847, 19.824], [1.599, 8.096, 20.104], [4.176, 1.134, 17.759], [8.29, 8.094, 21.631], [0.232, 8.098, 21.576], [6.847, 4.596, 20.104], [6.623, 4.645, 17.984], [4.898, 6.448, 17.356], [2.5, 1.137, 16.495], [7.217, 4.382, 14.834], [2.531, 4.46, 15.906], [10.032, 7.056, 11.946], [1.37, 8.173, 17.941], [-0.013, 6.175, 13.823], [8.662, 5.979, 15.12], [5.812, 2.667, 11.267], [1.373, 4.578, 17.971], [4.458, 4.617, 9.676], [9.418, 7.855, 17.264]]}, "notes_on_the_results": {"known_limit": "Where our DFT code holds a lanthanide's 4f shell in the core, it uses pslibrary's PAW files with an added f projector. That projector was set by agreement with VASP, so a repeat in VASP isn't wholly independent. "}, "run_times": ["melt and quench of 2 cells with the learned potential PET-MAD, 64 runs (154 atoms): 1,906 to 5,126 s each on 4 vCPUs (AMD EPYC, Intel Xeon).", "r²SCAN relaxation in our DFT code, 128 runs (154 atoms): 114 to 823 s each on 16 vCPUs (AMD EPYC, Intel Xeon).", "HSE06 single point in our DFT code, 4 runs (154 atoms): 477 to 564 s each on 16 vCPUs (AMD EPYC)."]}